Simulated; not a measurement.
{"material": "amorphous SiO₂/largely crystalline HfO₂ with an oxide layer of 50% Ga and 50% In, at 10.9×10¹⁴ cations/cm²", "family": "thinner and thicker dipole layers between amorphous silica and largely crystalline hafnia", "design": {"dopant": "In", "codopant": "Ga", "share": 50, "cations": 12}, "added_cations_1e14_per_cm2": {"Ga": 5.44, "In": 5.44}, "method": "Learned potentials made this structure. NEP89 quenched the two films, and PET-MAD relaxed them, and then, with every mass set to 25 u, melted the middle of the stack at 5000 K, held it at 3200 K for 4.5 ps, cooled it to 1400 K in 9 ps and then to 100 K, and relaxed it. r²SCAN at 500 eV (PAW, Γ point, dipole correction) then relaxed it for up to 12 steps, towards 0.12 eV/Å. Atoms tagged 0 stayed where the potentials put them, and those tagged 2 moved as one body. The undoped stacks' and crystalline oxides' values were calculated beforehand in the DFT code, with the same PAW files. A threshold shift is the vacuum step of a blank, which is the same stack with a layer of HfO₂, less this stack's. The blank's layer has as many cations as this one. What HSE06 adds to the blank is taken from a blank with eight. No cell was tested for whether bonds still join the silica to the hafnia.", "check_against_measurements": "At this dose the method failed its check. With La, Al and Y, mean shifts from the blank were 0.37 V off, where predicting no shift gives 0.29, though the three came out in the measured order. From the stack with no layer, which wasn't the check's zero, they were 0.20 V off. The measured values were interpolated or scaled from other doses, and the other elements and quantities are unchecked at this one. No measured shift was compared for Ga. No measured shift was compared for In.", "limits": "There is no silicon channel, gate metal or fixed charge, and the layer was put at the interface by hand. The potentials have no explicit long-range electrostatics. PET-MAD's energies favour large dipoles more than r²SCAN's do, so it probably exaggerates differences between layers. The slab's free faces can set its gap. The melt's height is fixed by an assumed volume for each oxide, which the added thickness mostly repeats.", "note": "This is one small glass. Its step scatters from glass to glass by 0.6 to 1.2 V, depending on the layer, so only the mean of many is a prediction. A state's shares are as the DFT code divides it among the atoms, and another division would give other shares.", "zero_of_the_shifts": "The blank only adds HfO₂ to HfO₂, which should shift nothing, yet its vacuum step lies 0.41 ± 0.05 V from that of the stack with no layer, for an unknown cause. So the zero of these shifts is unsure by about that much, and those from the blank were mostly more negative than the measured ones. This layer's mean shift is negative from the blank and positive from the stack with no layer, so the calculation doesn't show which way it moves a threshold.", "threshold_shift_of_all_cells_V": {"mean": -0.045, "standard_error": 0.074, "cells": 126, "mean_from_the_stack_with_no_layer": 0.359}, "r2SCAN": {"vacuum_step_hafnia_less_silica_eV": -2.526, "slab_gap_eV": 3.369, "highest_filled_state_shares": {"O": 0.95, "Si": 0.03, "Hf": 0.01, "In": 0.02, "Ga": 0.0}, "lowest_empty_state_shares": {"O": 0.57, "Si": 0.02, "Hf": 0.08, "In": 0.25, "Ga": 0.08}, "threshold_shift_V": 1.429, "largest_force_left_eV_per_angstrom": 0.092, "dopants": {"Ga": {"effective_coordination_number": 4.11, "oxygen_bond_angstrom": 1.87, "share_of_its_oxygens_on_Si": 0.35, "share_of_its_oxygens_on_Hf": 0.61}, "In": {"effective_coordination_number": 4.82, "oxygen_bond_angstrom": 2.134, "share_of_its_oxygens_on_Si": 0.31, "share_of_its_oxygens_on_Hf": 0.65}}, "Si_O_Si_bridges": 39, "oxygens_on_one_Si": 18, "O_O_bonds": 0}, "structure_from_the_learned_potentials": {"cell_angstrom": [10.5, 10.5, 30.0], "elements": "O O Si O Si Si Si O O O O Si O O O O O O O Si O Si O Si O Si Si O O Si O Si O O O O O Si O O Si O Si Si O O Si O O O O Si Si O O O Si O Si O O O O O O O O Si O Si Si O O O O O Hf O O Hf Hf Hf O O Hf O O O O O Hf O O Hf Hf Hf Hf O O O O O Hf O Hf O O O Hf O O O O O O O Hf Hf Hf Hf Hf O Hf Hf O O O O O O Hf O O Hf O O O Hf O O Hf O O O In O O O Ga O In O In Ga O In In In O O O O O O Ga O Ga O O O Ga Ga O O", "tags": "101011100100100101101010100100100100001110111010000001001110011101100010112121111111211222211212121111211221211222221111112121111111211112211111111111111111111111111111111111", "positions_angstrom": [[3.481, 1.362, 9.894], [4.858, 1.587, 7.492], [5.126, 7.057, 9.349], [4.294, 5.002, 6.571], [10.4, 0.955, 16.06], [2.956, 2.128, 11.238], [4.893, 6.538, 12.182], [9.667, 4.363, 5.975], [8.791, 8.791, 8.118], [2.287, 1.133, 12.377], [9.619, 6.216, 7.638], [8.195, 3.984, 6.596], [4.481, 6.304, 10.626], [8.882, 0.385, 5.024], [7.023, 5.058, 6.24], [1.835, 3.13, 10.672], [2.601, 3.229, 5.759], [1.792, 9.655, 14.163], [7.37, 2.262, 10.415], [2.325, 1.642, 5.86], [3.596, 5.771, 18.586], [7.65, 1.052, 5.87], [10.322, 0.033, 12.759], [9.894, 7.629, 8.375], [5.147, 8.134, 12.447], [5.708, 5.776, 6.828], [1.197, 8.036, 6.099], [7.512, 9.44, 12.191], [0.794, 8.129, 7.696], [0.125, 5.529, 6.545], [6.018, 8.294, 10.015], [8.999, 10.402, 8.124], [2.305, 1.253, 7.463], [7.561, 3.66, 16.254], [0.942, 1.291, 5.117], [7.701, 0.554, 7.422], [5.988, 5.991, 8.415], [3.509, 1.893, 8.37], [5.398, 0.105, 11.324], [8.255, 4.276, 13.042], [1.039, 6.377, 16.406], [0.524, 9.231, 5.246], [6.009, 9.146, 11.465], [1.235, 0.486, 13.401], [1.664, 4.888, 16.083], [8.339, 3.732, 8.193], [7.817, 5.426, 12.01], [3.242, 3.494, 8.379], [4.696, 9.592, 6.936], [5.389, 7.23, 6.166], [7.774, 2.646, 5.817], [4.857, 0.524, 6.235], [4.173, 8.086, 6.844], [0.484, 5.387, 10.952], [3.883, 7.493, 8.337], [3.593, 0.827, 5.251], [8.288, 3.484, 9.82], [0.913, 1.468, 14.742], [10.32, 6.806, 11.342], [1.544, 5.079, 7.205], [6.196, 0.616, 5.336], [8.885, 6.625, 12.101], [4.175, 2.908, 11.966], [10.055, 7.564, 9.959], [0.556, 6.672, 5.478], [9.426, 0.392, 9.56], [3.872, 5.756, 13.136], [10.387, 0.167, 5.604], [2.803, 8.039, 5.983], [2.924, 4.26, 6.974], [0.532, 3.824, 11.29], [10.269, 0.291, 7.214], [4.935, 2.748, 21.685], [8.418, 0.993, 22.188], [6.023, 4.488, 23.152], [7.479, 2.715, 20.505], [1.748, 6.235, 24.129], [6.059, 4.907, 18.315], [8.406, 4.522, 22.129], [1.762, 6.256, 19.628], [5.306, 6.437, 19.396], [8.24, 2.992, 14.476], [4.798, 4.988, 15.719], [8.467, 7.962, 22.17], [9.434, 0.986, 23.907], [8.125, 1.016, 18.434], [5.075, 2.41, 17.186], [6.022, 0.988, 23.16], [8.22, 2.736, 24.254], [3.078, 7.986, 24.091], [6.911, 6.241, 22.534], [6.97, 6.771, 16.014], [3.258, 7.802, 20.282], [1.749, 9.732, 24.133], [3.967, 7.963, 22.259], [6.912, 2.737, 22.535], [10.11, 3.992, 17.3], [8.218, 6.23, 24.25], [0.102, 2.036, 17.237], [2.569, 9.745, 18.31], [0.631, 8.0, 20.243], [1.226, 7.495, 15.268], [9.435, 4.487, 23.894], [0.276, 0.22, 20.128], [3.767, 0.939, 18.234], [3.074, 0.984, 24.08], [10.497, 2.728, 23.191], [10.257, 2.8, 20.437], [6.912, 9.738, 22.538], [2.645, 4.563, 20.616], [2.615, 6.293, 22.357], [8.217, 9.732, 24.26], [10.496, 6.234, 23.194], [10.496, 9.732, 23.202], [6.021, 7.988, 23.161], [0.709, 4.481, 24.967], [3.908, 4.472, 22.272], [4.02, 0.991, 22.23], [7.075, 9.757, 18.527], [9.085, 7.583, 20.243], [7.726, 10.158, 14.216], [8.675, 8.292, 18.422], [9.434, 7.986, 23.903], [9.044, 1.11, 20.243], [3.076, 4.488, 24.079], [8.626, 4.034, 18.581], [3.341, 0.454, 16.269], [2.524, 9.675, 22.211], [6.344, 5.847, 12.47], [7.264, 6.487, 20.459], [2.324, 9.15, 16.304], [4.996, 9.735, 21.687], [0.708, 0.986, 24.976], [1.763, 2.869, 20.12], [9.148, 8.591, 14.544], [4.988, 6.167, 21.489], [9.943, 6.059, 16.642], [1.747, 2.733, 24.127], [0.707, 7.981, 24.974], [7.753, 9.733, 20.478], [1.891, 9.56, 20.196], [5.791, 8.044, 18.342], [2.77, 2.681, 18.366], [2.461, 2.668, 22.228], [4.7, 1.606, 15.194], [5.888, 0.163, 14.392], [4.015, 8.223, 15.985], [9.743, 3.123, 10.537], [5.71, 8.098, 16.395], [2.986, 1.012, 20.29], [3.499, 4.222, 17.147], [7.785, 4.883, 10.481], [8.833, 0.651, 11.368], [1.266, 3.433, 14.537], [0.332, 9.972, 16.463], [6.853, 2.806, 18.365], [8.781, 7.816, 16.412], [5.99, 1.938, 12.0], [10.049, 5.839, 20.226], [8.886, 1.042, 15.373], [0.773, 7.635, 12.309], [1.015, 4.478, 18.666], [10.01, 3.64, 15.242], [7.135, 9.385, 16.366], [6.443, 5.093, 16.479], [5.517, 0.393, 18.896], [9.048, 4.264, 20.375], [3.125, 3.137, 14.756], [7.892, 1.449, 13.068], [5.89, 3.005, 14.003], [4.443, 4.266, 13.965], [0.361, 8.415, 13.838], [1.583, 7.168, 17.71], [0.585, 3.541, 12.866]]}, "structure_after_r2SCAN": {"cell_angstrom": [10.5, 10.5, 30.0], "elements": "O O Si O Si Si Si O O O O Si O O O O O O O Si O Si O Si O Si Si O O Si O Si O O O O O Si O O Si O Si Si O O Si O O O O Si Si O O O Si O Si O O O O O O O O Si O Si Si O O O O O Hf O O Hf Hf Hf O O Hf O O O O O Hf O O Hf Hf Hf Hf O O O O O Hf O Hf O O O Hf O O O O O O O Hf Hf Hf Hf Hf O Hf Hf O O O O O O Hf O O Hf O O O Hf O O Hf O O O In O O O Ga O In O In Ga O In In In O O O O O O Ga O Ga O O O Ga Ga O O", "tags": "101011100100100101101010100100100100001110111010000001001110011101100010112121111111211222211212121111211221211222221111112121111111211112211111111111111111111111111111111111", "positions_angstrom": [[3.45, 1.347, 9.888], [4.858, 1.587, 7.492], [5.087, 7.005, 9.341], [4.294, 5.002, 6.571], [10.162, 0.802, 15.951], [2.769, 2.041, 11.194], [4.754, 6.47, 12.151], [9.667, 4.363, 5.975], [8.791, 8.791, 8.118], [2.111, 1.011, 12.309], [9.619, 6.216, 7.638], [8.195, 3.984, 6.596], [4.422, 6.216, 10.582], [8.882, 0.385, 5.024], [7.023, 5.058, 6.24], [1.618, 2.961, 10.565], [2.601, 3.229, 5.759], [1.591, 9.512, 14.064], [7.166, 2.193, 10.298], [2.325, 1.642, 5.86], [3.279, 5.547, 18.491], [7.65, 1.052, 5.87], [10.135, -0.112, 12.684], [9.894, 7.629, 8.375], [4.946, 8.075, 12.414], [5.708, 5.776, 6.828], [1.197, 8.036, 6.099], [7.346, 9.335, 12.141], [0.794, 8.129, 7.696], [0.125, 5.529, 6.545], [5.95, 8.234, 10.018], [8.999, 10.402, 8.124], [2.305, 1.253, 7.463], [7.32, 3.491, 16.176], [0.942, 1.291, 5.117], [7.701, 0.554, 7.422], [5.988, 5.991, 8.415], [3.509, 1.893, 8.37], [5.226, 0.025, 11.298], [8.069, 4.174, 12.987], [0.762, 6.199, 16.297], [0.524, 9.231, 5.246], [5.842, 9.07, 11.445], [1.045, 0.356, 13.32], [1.406, 4.726, 15.952], [8.339, 3.732, 8.193], [7.662, 5.354, 11.978], [3.242, 3.494, 8.379], [4.696, 9.592, 6.936], [5.389, 7.23, 6.166], [7.774, 2.646, 5.817], [4.857, 0.524, 6.235], [4.173, 8.086, 6.844], [0.332, 5.261, 10.821], [3.883, 7.493, 8.337], [3.593, 0.827, 5.251], [8.121, 3.424, 9.785], [0.692, 1.331, 14.656], [10.224, 6.681, 11.286], [1.544, 5.079, 7.205], [6.196, 0.616, 5.336], [8.781, 6.507, 12.031], [3.942, 2.86, 11.971], [10.017, 7.541, 9.959], [0.556, 6.672, 5.478], [9.426, 0.384, 9.566], [3.718, 5.66, 13.058], [10.387, 0.167, 5.604], [2.803, 8.039, 5.983], [2.924, 4.26, 6.974], [0.362, 3.711, 11.222], [10.269, 0.291, 7.214], [4.581, 2.525, 21.538], [8.069, 0.766, 22.04], [5.667, 4.263, 22.999], [7.118, 2.469, 20.366], [1.392, 6.009, 23.976], [5.743, 4.726, 18.187], [8.051, 4.296, 21.977], [1.44, 6.033, 19.522], [4.986, 6.251, 19.26], [7.978, 2.851, 14.375], [4.538, 4.819, 15.605], [8.114, 7.749, 22.024], [9.077, 0.76, 23.754], [7.812, 0.803, 18.282], [4.802, 2.215, 17.083], [5.665, 0.762, 23.006], [7.863, 2.51, 24.101], [2.722, 7.761, 23.938], [6.555, 6.015, 22.381], [6.721, 6.578, 15.878], [2.937, 7.603, 20.142], [1.392, 9.506, 23.98], [3.617, 7.745, 22.114], [6.556, 2.512, 22.382], [9.771, 3.812, 17.179], [7.861, 6.005, 24.096], [-0.17, 1.871, 17.148], [2.282, 9.552, 18.164], [0.309, 7.794, 20.122], [0.936, 7.351, 15.193], [9.079, 4.261, 23.741], [-0.064, -0.008, 19.972], [3.475, 0.747, 18.096], [2.718, 0.759, 23.927], [10.141, 2.503, 23.038], [9.916, 2.575, 20.305], [6.556, 9.513, 22.384], [2.298, 4.322, 20.484], [2.241, 6.076, 22.197], [7.861, 9.507, 24.107], [10.14, 6.008, 23.04], [10.139, 9.506, 23.049], [5.665, 7.762, 23.008], [0.352, 4.256, 24.814], [3.558, 4.246, 22.123], [3.662, 0.768, 22.085], [6.76, 9.55, 18.367], [8.774, 7.383, 20.109], [7.505, 10.018, 14.135], [8.379, 8.088, 18.294], [9.077, 7.761, 23.75], [8.709, 0.885, 20.098], [2.72, 4.262, 23.926], [8.302, 3.849, 18.485], [3.102, 0.276, 16.133], [2.173, 9.459, 22.063], [6.23, 5.853, 12.486], [6.925, 6.282, 20.328], [2.084, 8.983, 16.163], [4.646, 9.512, 21.54], [0.352, 0.761, 24.823], [1.425, 2.645, 19.95], [8.911, 8.453, 14.445], [4.633, 5.944, 21.353], [9.666, 5.864, 16.516], [1.391, 2.508, 23.974], [0.351, 7.755, 24.821], [7.415, 9.513, 20.329], [1.567, 9.352, 20.031], [5.488, 7.832, 18.184], [2.491, 2.497, 18.232], [2.108, 2.436, 22.082], [4.461, 1.456, 15.068], [5.67, 0.026, 14.317], [3.744, 8.007, 15.856], [9.523, 3.019, 10.573], [5.447, 7.89, 16.231], [2.65, 0.797, 20.142], [3.24, 4.039, 17.023], [7.579, 4.799, 10.459], [8.652, 0.582, 11.309], [1.037, 3.309, 14.492], [0.094, 9.818, 16.337], [6.555, 2.618, 18.235], [8.53, 7.628, 16.285], [5.79, 1.886, 11.874], [9.728, 5.636, 20.127], [8.651, 0.893, 15.271], [0.678, 7.436, 12.308], [0.682, 4.262, 18.545], [9.753, 3.465, 15.134], [6.869, 9.183, 16.234], [6.178, 4.917, 16.361], [5.199, 0.161, 18.768], [8.747, 4.06, 20.253], [2.901, 2.974, 14.679], [7.669, 1.334, 12.977], [5.687, 2.889, 13.906], [4.19, 4.108, 13.828], [0.124, 8.306, 13.738], [1.282, 6.939, 17.633], [0.47, 3.476, 12.796]]}, "run_times": ["melt and quench of 2 cells with the learned potential PET-MAD, 64 runs (174 atoms): 2,272 to 5,808 s each on 4 vCPUs (AMD EPYC, Intel Xeon).", "r²SCAN relaxation, 127 runs (174 atoms): 98 to 1,355 s each on 16 vCPUs (AMD EPYC, Intel Xeon).", "HSE06 single point, 4 runs (174 atoms): 565 to 763 s each on 16 vCPUs (AMD EPYC)."]}